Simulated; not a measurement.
{"formula": "CuAlGeS4", "space_group": "I-4", "property": "Seebeck coefficient against doping and temperature", "of": {"carriers": "electrons"}, "method": {"name": "Boltzmann equation at a constant relaxation time, on r²SCAN's bands with spin–orbit coupling", "program": "The DFT code and BoltzTraP2 26.3.1", "known_error": "In our only tests with gaps over 1 eV in r²SCAN, on three oxides and TiCoSb, whose gaps reach 2.2 eV, it fell short of all 14 measured coefficients, typically by a third."}, "notes": ["BoltzTraP2 interpolated the bands from 284 k-points that symmetry leaves distinct, and misses further points near the edges by about 1 meV.", "Each mass is that of one parabolic band with as many electrons and the same conductivity or Seebeck coefficient.", "The values without an axis are for grains of all orientations side by side.", "While one sign of carrier conducts, the coefficient depends on how the relaxation time changes with energy, and not on its length. The second set of values has scattering in proportion to the density of states, which in doped crystals missed measurements by more, nearly always falling short, and sometimes had the wrong sign.", "Doping only moves the Fermi level in the static crystal's bands, which is crude at 10²¹ per cm³. Phonon drag and polarons are left out, and whether the crystal can be so doped or so heated isn't calculated.", "The remaining notes are on the crystal's structure and ground state.", "r²SCAN puts Cu's and Ag's filled d levels too high, so such a compound's gap is typically 0.6 to 1.1 eV too narrow, and can close."], "structure": {"cell": {"a": 5.338, "c": 10.031}, "sites": [["Cu", "2a", 0, 0, 0], ["Al", "2b", 0, 0, 0.5], ["Ge", "2c", 0, 0.5, 0.25], ["S", "8g", 0.2452, 0.2498, 0.3719]], "relaxed_in": "r²SCAN", "starting_structure": "a calculated one, made by putting other elements into a structure from the Materials Project or the Crystallography Open Database and relaxing it with the learned potential PET-OMat"}, "values": {"net_doping_per_cm3": [1e+18, 1e+19, 1e+20, 1e+21], "seebeck_coefficient_microvolt_per_K": {"300 K": [-478, -284, -125, -59], "600 K": [-609, -412, -233, -110], "900 K": [-693, -496, -305, -146]}, "seebeck_coefficient_with_scattering_by_density_of_states_microvolt_per_K": {"300 K": [-416, -223, -61, 6], "600 K": [-510, -314, -129, -10], "900 K": [-580, -383, -192, -42]}, "seebeck_coefficient_by_axis_microvolt_per_K": {"a": {"300 K": [-480, -286, -129, -68], "600 K": [-620, -424, -246, -123], "900 K": [-709, -511, -321, -158]}, "c": {"300 K": [-474, -280, -117, -33], "600 K": [-585, -388, -205, -69], "900 K": [-655, -457, -265, -102]}}, "conductivity_over_relaxation_time_1e18_per_ohm_m_s": {"300 K": [0.031, 0.31, 2.9, 21], "600 K": [0.026, 0.26, 2.5, 19], "900 K": [0.021, 0.21, 2.0, 16]}, "conductivity_over_relaxation_time_by_axis_1e18_per_ohm_m_s": {"a": {"300 K": [0.03, 0.29, 2.8, 24], "600 K": [0.026, 0.26, 2.5, 21], "900 K": [0.022, 0.22, 2.2, 19]}, "c": {"300 K": [0.034, 0.34, 3.1, 16], "600 K": [0.026, 0.26, 2.4, 13], "900 K": [0.018, 0.18, 1.7, 11]}}, "fermi_level_above_the_conduction_band_bottom_eV": {"300 K": [-0.08, -0.01, 0.08, 0.25], "600 K": [-0.22, -0.1, 0.03, 0.22], "900 K": [-0.41, -0.23, -0.04, 0.18]}, "conductivity_mass_in_electron_masses": {"300 K": [0.91, 0.92, 0.98, 1.3], "600 K": [1.1, 1.1, 1.1, 1.5], "900 K": [1.3, 1.4, 1.4, 1.8]}, "seebeck_mass_in_electron_masses": {"300 K": [0.89, 0.89, 1.0, 2.0], "600 K": [1.2, 1.2, 1.4, 2.0], "900 K": [1.6, 1.6, 1.6, 2.0]}, "highest_power_factor_over_relaxation_time_1e10_W_per_m_K2_s": {"300 K": 7.6, "600 K": 23, "900 K": 34}, "doping_at_that_power_factor_per_cm3": {"300 K": 7e+20, "600 K": 9e+20, "900 K": 9e+20}, "seebeck_coefficient_at_that_power_factor_microvolt_per_K": {"300 K": -68, "600 K": -115, "900 K": -151}, "with_a_coefficient_of_at_least_100_microvolt_per_K": {"highest_power_factor_over_relaxation_time_1e10_W_per_m_K2_s": {"300 K": 5.5}, "doping_at_that_power_factor_per_cm3": {"300 K": 2e+20}, "seebeck_coefficient_at_that_power_factor_microvolt_per_K": {"300 K": -101}}, "gap_of_these_bands_eV": 2.05}, "ground_state": {"method": "r²SCAN", "program": "dft", "energy_above_hull_meV_per_atom": 0, "magnetic_order": "none"}, "notes_on_the_results": {"notes": ["The bands have a gap of 2.05 eV, against a gap of 2.06 eV without spin–orbit coupling.", "Within 0.3 eV of their bottom, the conduction bands have minima at the zone-boundary point k = (0, 0, 1) (one valley), at the zone-boundary point k = (0.5, 0.5, 0) (2 valleys, 0.14 eV higher) and at Γ (one valley, 0.23 eV higher). Here k is in the reciprocal axes of the conventional cell. Valleys with a barrier of under 15 meV between them count as one.", "The highest power factor is sought among the dopings of 10¹⁷ to 10²¹ per cm³ that give the coefficient the carriers' own sign, and leave the Fermi level within 0.5 eV of the gap. At 300 K its coefficient is under 100 μV/K in size, so the carriers' own conduction of heat would leave a poor thermoelectric."]}, "run_times": {"this_property": ["r²SCAN+SOC single point with band energies, 3 runs (7 atoms, 75 k-points): from 9 s (bands at 39 k-points) to 23 s (bands at 198 k-points) on 16 vCPUs (AMD EPYC), summing to 45 s.", "BoltzTraP2, band interpolation and Boltzmann transport (7 atoms, 16 bands, 284 irreducible k-points): 8 s on 4 vCPUs (AMD EPYC).", "BoltzTraP2, band interpolation and search for valleys (7 atoms, 16 bands, 284 irreducible k-points): 3 s on 4 vCPUs (AMD EPYC).", "Together these used 13 vCPU-minutes."]}}